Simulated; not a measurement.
{"formula": "Zr5TaSi4", "space_group": "P4/m", "property": "shifts of the vibrations at Γ with pressure", "method": {"name": "harmonic modes at Γ, from force constants by perturbation theory in r²SCAN, in cells with 2% less and more volume, with the shape and atoms relaxed", "program": "The DFT code, with our own scripts for the modes and their slopes", "known_error": "In our only test on a metal, Sb, the slope was nearly twice the measured one, while in 14 insulators without moments, half of 62 measured slopes, all under 10 cm⁻¹ per GPa, were met within 0.4."}, "notes": ["A Grüneisen parameter is −d ln ν/d ln V, and a slope is that times the frequency over the bulk modulus, both at zero pressure and 0 K.", "In our tests, two codes' Grüneisen parameters differed by up to 0.15 for lines above 170 cm⁻¹, and mostly by up to 0.4 for those from 90 to 150, and none under 90 was compared. For a line near 90 cm⁻¹ that pressure softens fast, they were −5.9 and −4.4.", "In our tests on 20 non-magnetic metals in r²SCAN, 1.5 times the k-points along each axis changed the highest line's Grüneisen parameter by 3% or less in 18, and by 10 and 14% in the other two.", "The k-points can move a metal's low modes far: in our tests a denser mesh raised one by half in one metal, and made a large imaginary one real in another.", "The values leave out spin–orbit coupling."], "caution": "Some of these results are doubtful; see the notes after them.", "values": {"highest_mode_slope_cm-1_per_GPa": 4.7, "highest_mode_gruneisen_parameter": 1.67, "least_gruneisen_parameter_of_modes_from_50_cm-1": 1.0, "modes": [{"frequency_cm-1": 111, "symmetry": "Au", "allowed_in": "infrared", "gruneisen_parameter": 1.0, "slope_cm-1_per_GPa": 0.7, "kinetic_energy_and_motion": "Ta 66%, Zr 33%"}, {"frequency_cm-1": 139, "symmetry": "Bg", "allowed_in": "Raman", "gruneisen_parameter": 1.2, "slope_cm-1_per_GPa": 1.1, "kinetic_energy_and_motion": "Zr 95%"}, {"frequency_cm-1": 148, "symmetry": "Eu", "allowed_in": "infrared", "gruneisen_parameter": 1.2, "slope_cm-1_per_GPa": 1.2, "kinetic_energy_and_motion": "Ta 67%, Zr 27%"}, {"frequency_cm-1": 163, "symmetry": "Au", "allowed_in": "infrared", "gruneisen_parameter": 1.0, "slope_cm-1_per_GPa": 1.1, "kinetic_energy_and_motion": "Zr 85%"}, {"frequency_cm-1": 165, "symmetry": "Ag", "allowed_in": "Raman", "gruneisen_parameter": 1.3, "slope_cm-1_per_GPa": 1.4, "kinetic_energy_and_motion": "Zr 93%"}, {"frequency_cm-1": 170, "symmetry": "Ag", "allowed_in": "Raman", "gruneisen_parameter": 1.52, "slope_cm-1_per_GPa": 1.7, "kinetic_energy_and_motion": "Zr 93%"}, {"frequency_cm-1": 175, "symmetry": "Eu", "allowed_in": "infrared", "gruneisen_parameter": 1.59, "slope_cm-1_per_GPa": 1.9, "kinetic_energy_and_motion": "Zr 90%"}, {"frequency_cm-1": 177, "symmetry": "Eg", "allowed_in": "Raman", "gruneisen_parameter": 1.75, "slope_cm-1_per_GPa": 2.1, "kinetic_energy_and_motion": "Zr 90%"}, {"frequency_cm-1": 204, "symmetry": "Bu", "allowed_in": "neither Raman nor infrared", "gruneisen_parameter": 1.78, "slope_cm-1_per_GPa": 2.4, "kinetic_energy_and_motion": "Zr 99%"}, {"frequency_cm-1": 205, "symmetry": "Eu", "allowed_in": "infrared", "gruneisen_parameter": 1.39, "slope_cm-1_per_GPa": 1.9, "kinetic_energy_and_motion": "Zr 94%"}, {"frequency_cm-1": 215, "symmetry": "Bg", "allowed_in": "Raman", "gruneisen_parameter": 1.62, "slope_cm-1_per_GPa": 2.4, "kinetic_energy_and_motion": "Zr 99%"}, {"frequency_cm-1": 310, "symmetry": "Eu", "allowed_in": "infrared", "gruneisen_parameter": 1.59, "slope_cm-1_per_GPa": 3.3, "kinetic_energy_and_motion": "Si 85%"}, {"frequency_cm-1": 314, "symmetry": "Bu", "allowed_in": "neither Raman nor infrared", "gruneisen_parameter": 1.37, "slope_cm-1_per_GPa": 2.9, "kinetic_energy_and_motion": "Si 99%"}, {"frequency_cm-1": 318, "symmetry": "Eg", "allowed_in": "Raman", "gruneisen_parameter": 1.35, "slope_cm-1_per_GPa": 2.9, "kinetic_energy_and_motion": "Si 90%"}, {"frequency_cm-1": 324, "symmetry": "Bg", "allowed_in": "Raman", "gruneisen_parameter": 1.37, "slope_cm-1_per_GPa": 3.0, "kinetic_energy_and_motion": "Si 94%"}, {"frequency_cm-1": 331, "symmetry": "Ag", "allowed_in": "Raman", "gruneisen_parameter": 1.42, "slope_cm-1_per_GPa": 3.2, "kinetic_energy_and_motion": "Si 93%"}, {"frequency_cm-1": 339, "symmetry": "Eu", "allowed_in": "infrared", "gruneisen_parameter": 1.39, "slope_cm-1_per_GPa": 3.2, "kinetic_energy_and_motion": "Si 85%, Zr 15%"}, {"frequency_cm-1": 345, "symmetry": "Au", "allowed_in": "infrared", "gruneisen_parameter": 1.46, "slope_cm-1_per_GPa": 3.4, "kinetic_energy_and_motion": "Si 78%, Zr 22%"}, {"frequency_cm-1": 409, "symmetry": "Ag", "allowed_in": "Raman", "gruneisen_parameter": 1.84, "slope_cm-1_per_GPa": 5.1, "kinetic_energy_and_motion": "Si 93%; stretches Si–Si"}, {"frequency_cm-1": 420, "symmetry": "Bg", "allowed_in": "Raman", "gruneisen_parameter": 1.67, "slope_cm-1_per_GPa": 4.7, "kinetic_energy_and_motion": "Si 100%; stretches Si–Si"}], "bulk_modulus_GPa": 148, "percent_change_of_axes_for_1_percent_of_volume": {"a": 0.28, "c": 0.43}}, "structure": {"cell": {"a": 6.978, "c": 3.732}, "sites": [["Zr", "1a", 0, 0, 0], ["Zr", "4k", 0.1794, 0.3296, 0.5], ["Ta", "1c", 0.5, 0.5, 0], ["Si", "4j", 0.1258, 0.6215, 0]], "relaxed_in": "r²SCAN", "starting_structure": "a calculated one, made by putting other elements into a structure from the Materials Project or the Crystallography Open Database and relaxing it with the learned potential PET-OMat"}, "ground_state": {"method": "r²SCAN", "program": "dft", "energy_above_hull_meV_per_atom": 7, "magnetic_order": "none"}, "notes_on_the_results": {"notes": ["If it's really a metal, free electrons largely hide the infrared lines.", "A separate calculation of its harmonic spectrum, by frozen waves, found no imaginary mode at its own wavevectors."]}, "run_times": {"this_property": ["r²SCAN relaxation in a fixed cell, 7 runs (10 atoms, 450 k-points): from 6 s (1 step) to 31 s (2 steps) on 16 vCPUs (Intel Xeon), summing to 88 s.", "r²SCAN DFPT Γ-point phonons with their ground state, 3 runs (10 atoms, 450 k-points): 8.7 to 15 min each on 16 vCPUs (Intel Xeon), summing to 33 min.", "Together these used 9.2 vCPU-hours."]}}